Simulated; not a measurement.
{"formula": "Sr3CuAg2", "space_group": "Pnma", "property": "orbital make-up of the electronic states", "method": {"name": "r²SCAN, with Löwdin's projections of the states", "program": "our DFT code", "known_error": "In our tests on 61 crystals, our DFT code and VASP agreed within 0.05 eV on a centre and 1 point on a share nine times in ten, but another choice of orbitals often changes a share by 10 to 60% of itself, and typically moves a centre by 0.1 eV, or by 0.3 for an early metal's d and 0.7 for a metal's p."}, "notes": ["Our DFT code projects the states on free atoms' orbitals, made orthogonal by Löwdin's method, and our own script averages over energy, so counts and shares are approximate.", "A shell's centre is the mean energy of the middle 80% of its filled states, over all its element's atoms, and its marks are the means around their 10% and 90% points. Its count includes its share of the bonds, so a formally empty shell has one too.", "Energies are from the Fermi level, and states are counted down to −12 eV. A shell may have gaps between its marks, so its centre is a mean and needn't be a level. Weight in a distant band can pull a mark far out, and the centre too.", "Densities of states are of both spins, and are converged to about 5%, except beside narrow peaks and in dips. Those at the Fermi level are averaged over about 0.1 eV, so beside a steep edge they take in its tail.", "The empty d shell of Sr is projected on for the shares, and not for the counts.", "The d shell of Sr is wide enough to take in part of the neighbours' states, so its weight at the Fermi level can be too high."], "caution": "Some of these results are doubtful; see the notes after them.", "structure": {"cell": {"a": 12.767, "b": 4.53, "c": 12.839}, "sites": [["Sr", "4c", 0.0555, 0.25, 0.128], ["Sr", "4c", 0.216, 0.25, 0.8034], ["Sr", "4c", 0.3833, 0.25, 0.0579], ["Cu", "4c", 0.124, 0.25, 0.3736], ["Ag", "4c", 0.2978, 0.25, 0.492], ["Ag", "4c", 0.4723, 0.25, 0.8164]], "relaxed_in": "r²SCAN", "starting_structure": "a calculated one from the Alexandria database"}, "values": {"filled_shells": {"Cu 3d": {"electrons_per_atom": 9.9, "centre_eV": -2.81, "lower_mark_eV": -3.4, "upper_mark_eV": -2.5}, "Ag 4d": {"electrons_per_atom": 9.9, "centre_eV": -5.07, "lower_mark_eV": -5.3, "upper_mark_eV": -4.8}}, "states_at_the_fermi_level_per_eV_per_atom": 0.49, "mean_states_per_eV_per_atom_in_ranges_from_the_fermi_level": {"−1.5 to 0 eV": 0.38, "−0.3 to 0 eV": 0.44, "0 to 0.3 eV": 0.59, "0 to 1.5 eV": 0.9}, "shares_at_the_fermi_level_percent": {"Sr 4d": 55, "Cu 3d": 2, "Ag 4d": 2, "the rest": 41}, "states_at_the_fermi_level_per_eV_per_atom_of_its_element": {"Sr 4d": 0.54, "Cu 3d": 0.054, "Ag 4d": 0.025}}, "ground_state": {"method": "r²SCAN", "program": "our DFT code", "energy_above_hull_meV_per_atom": 25, "magnetic_order": "none"}, "notes_on_the_results": {"notes": ["Within 1.5 eV of the Fermi level the density of states, per eV and atom and averaged over about 0.1 eV, is highest (1.17) at +0.90 eV. Within 1.5 eV of the Fermi level it is lowest (0.14) at −1.20 eV.", "The rest of the states lies in shells that aren't named, such as most elements' outer s, or in no orbital, as between the atoms. At the Fermi level it is so large that the named shells are a poor description. Most metals' empty p shells aren't projected on, so their neighbours' counts and shares take in part of that weight."]}, "run_times": {"this_property": ["Our DFT code, r²SCAN single point with density of states, 2 runs (24 atoms, 72 k-points, 450-point k-mesh for the density of states): 2.5 to 4.2 min each on 16 vCPUs (Intel Xeon).", "Of these, the runs added for the analysis of the shells (methods run: r²SCAN) used 68 vCPU-minutes.", "Of these, the runs added for the analysis of the Fermi level (methods run: r²SCAN) used 39 vCPU-minutes.", "A calculation may also rest on runs that weren't added for it."]}}